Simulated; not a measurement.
{"film": "organosilicate glass (SiCOH) with one methyl group to three Si", "gas": "HF", "method": "Plane-wave PAW DFT in VASP 6.6.1, at Γ, in fixed periodic cells with one neutral molecule or atom of the gas. The learned potential PET-MAD-S 1.6, with D3, proposed the sites and paths, and chose the optimiser's steps. Any structure here was then relaxed on r²SCAN+rVV10's own forces, with a cutoff of 400 eV and VASP's standard PAW datasets for most non-metals. Those settings also gave the vibrations, and leave multiple bonds such as N₂'s about 1% too long. Energies are single points at those structures, with more accurate datasets and a cutoff of 600 eV, in r²SCAN+rVV10, rev-vdW-DF2, PBE0-D3(BJ) and r²SCAN. The last lacks long-range dispersion, and any of them may prefer another site or path than the first's. Spin is assumed to be absent. Energies have no zero-point or thermal term, unless they say so.", "cells": "The film is modelled by 5 periodic cells, with no surface, which were chosen from 12 for a low energy and a wide gap. Each was built from chosen groups, with no dangling bond, by Wooten, Winer and Weaire's bond switching on our own rough springs, at a chosen 1.72 g/cm³, so its chemistry is assumed, and a deposited film has more defects. The learned potential PET-MAD-S 1.6 then relaxed each, with or without a brief anneal, and kept whichever of 60 or more local disturbances lowered it, and r²SCAN+rVV10 relaxed it to zero stress. This case tried 5 of them, with their atoms relaxed again in VASP.", "check_against_measurements": "This case has no verdict of its own. r²SCAN+rVV10's medians, with zero-point energy, were compared with measurements by marks that were set beforehand. Plain, melt-quenched amorphous SiO₂ passes, against silica glass. For He, Ne, H₂, O₂, Ar and N₂ the barriers to diffusion are off by 0.11 eV (14%) on average, and the permeabilities, at 200 to 1,000 °C, by a factor of 5. With Kr too, the permeabilities' activation energies are off by 0.16 eV (19%). Ar's barriers are too high, and O₂'s and N₂'s too low. SiO₂ of ordinary density that was built by bond switching is too open: its permeabilities are about 30 times too high, and their activation energies just miss their mark of 25%. A looser set of four barriers to diffusion, whose real films may differ from these cells, is off by 44%, and misses its mark of 35%. He's in amorphous ZrSiO₄ is within 1%, and water's is too low by under 10% in SiO₂ and by about a quarter in porous SiCOH, but H₂'s in hydrogenated carbon is six times too high. Against membranes that probably have pores or defects, with no mark, the activation energies of He and H₂ in SiC:H are six to eight times too high, and in the most methylated SiCOH, He's is about 20% too high and CO₂'s a third of the measured one. So a deposited film may pass a gas far more easily than these cells do.", "known_errors": "These are of the barrier to permeation in r²SCAN+rVV10, with percentages of the values' mean size. A case's cells scatter by 0.42 eV (37%) on average, as a standard deviation, so a median of five is itself rough. In cells of 22 films, nearly all of light elements, eight k-points or single points in a second code (our DFT code) each moved it by under 0.01 eV (under 1%) on average. Relaxing at the final settings moved it by 0.02 eV (1%), mostly through one cell that fell by a fifth. In the learned potential, eight copies of the cell with one molecule lowered it by 0.04 eV (3%) on average, and by up to 0.12 eV, in the 20 that converged. A harder search from another seed gave the same value, to 0.03 eV, in 24 of 28 cells, a lower one in two, a higher one in one, and no path in one. ", "film_alone": {"atoms_in_a_cell": {"Si": 30, "C": 10, "O": 55, "H": 30}, "density_g_per_cm3": 1.81, "median_gap_at_Γ_eV": {"r²SCAN+rVV10": 6.2, "rev-vdW-DF2": 5.37, "PBE0-D3(BJ)": 8.0, "r²SCAN": 6.34}}, "definitions": "A cell's path is the lowest that was found on which the gas can go on without end, in any one direction, through the periodic film. A window is a narrow place between two voids, and a top is a maximum of the energy along a path. The barrier to permeation is the highest top's energy minus the free gas's, and is negative where the whole path lies below that. The barrier to diffusion is that top's energy minus the cell's lowest site's, for a gas that has come to equilibrium among the sites. The gas has to stay whole, with no new covalent bond, though it may bind to a metal's ion, and H₂O, NH₃, HF and H₂ to any cation. Nothing here includes pinholes, cracks, grain boundaries, pores wider than a cell or transport after a reaction, any of which can carry far more in a real film. The potential searched the windows, dropping any hop in which the gas reacts, and it alone shows that a path joins up. DFT converged those of its tops that could be the highest, and their rivals, and then relaxed to both sides of the highest. A ring is a loop of the film's bonds at that top. The gas is followed in straight lines from the top to the minima on both sides, and may cross the smallest ring well before or after the top, which counts only if that ring is still whole. A larger ring is also named if one was found around the gas at the top. A top's lowest vibration is taken for the one along the path, and is left out. The gas's vibrations are harmonic, with the film held. One whose force constant is negative or under 0.05 eV/Å² is listed as soft, and is raised to that wherever it's used. The film's strain energy is that of its atoms as they stand, with the gas taken away, minus the relaxed film's. Two of the film's atoms count as bonded up to 0.33 Å beyond their covalent radii's sum, but not a metal to a metal, Si or Ge, nor two cations that only share an edge. A bond is listed as broken or made only if their distance also changes by more than 0.5 Å.", "cells_with_a_value": 5, "doubts": ["Some of these results are doubtful; see the notes after them."], "median_barrier_to_permeation_eV": {"r²SCAN+rVV10": -0.24, "rev-vdW-DF2": -0.12, "PBE0-D3(BJ)": -0.12, "r²SCAN": -0.11}, "methods_with_dispersion_agree_on_that": {"on_the_sign": true, "spread_eV": 0.12, "as_a_percent_of_r²SCAN+rVV10's": 50}, "median_barrier_to_diffusion_eV": {"r²SCAN+rVV10": 0.37, "rev-vdW-DF2": 0.41, "PBE0-D3(BJ)": 0.39, "r²SCAN": 0.36}, "r²SCAN+rVV10's_medians_with_the_gas's_zero-point_energy_eV": {"permeation": -0.2, "diffusion": 0.33}, "rough_permeability": {"about": "By transition-state theory at each cell's highest top alone: (kT/h) × (q_top/q_gas) × exp(−E/kT) × L²/(3V) ÷ RT. E is the barrier to permeation with no zero-point energy, L the path's repeat and V the cell's volume. q_top is the partition function of the gas's vibrations there, less the lowest, and q_gas the free ideal gas's in a unit volume, both from the bottoms of their wells. Every method takes r²SCAN+rVV10's vibrations. For a dilute gas, the flux through a film is this times the difference in pressure, divided by the thickness. It leaves out other paths and tops, tunnelling, the film's own motion and any change in the film on heating. It's therefore uncertain by a power of ten at best, and by many where the barrier is high, the film is cold or the cells differ. At 25 °C the median cell's lowest site would be half full at about 1e3 Pa, above which the gas isn't dilute and this may not hold.", "median_log10_of_mol_per_m_s_Pa": {"25 °C": {"r²SCAN+rVV10": -10.5, "rev-vdW-DF2": -12.4, "PBE0-D3(BJ)": -12.4, "r²SCAN": -12.7}, "200 °C": {"r²SCAN+rVV10": -11.7, "rev-vdW-DF2": -12.9, "PBE0-D3(BJ)": -12.9, "r²SCAN": -13.0}, "400 °C": {"r²SCAN+rVV10": -12.2, "rev-vdW-DF2": -13.0, "PBE0-D3(BJ)": -13.0, "r²SCAN": -13.2}}, "r²SCAN+rVV10's_in_each_cell": {"25 °C": [-10.5, -9.4, -12.3, -9.8, -13.7], "200 °C": [-11.7, -10.8, -12.8, -11.1, -13.9], "400 °C": [-12.2, -11.5, -13.0, -11.6, -13.9]}}, "by_cell": {"cell 1": {"search": "The potential tried 74 windows and relaxed 91 hops among 71 sites, in 42,087 force calls. The path repeats after 12.0 Å. DFT was run at 5 of its 7 tops, and at 11 of rival paths.", "highest_top": {"energy_above_the_free_gas_eV": {"r²SCAN+rVV10": -0.24, "rev-vdW-DF2": -0.12, "PBE0-D3(BJ)": -0.12, "r²SCAN": -0.11}, "r²SCAN+rVV10": {"it_is": "a converged saddle", "zero-point_energy_above_the_free_gas's_eV": 0.04, "gas's_wavenumbers_per_cm": [50, 100, 200, 480, 3930], "gas's_bonds_Å": [0.937], "nearest_contacts_Å": "H···O 2.01, H···O 2.25, H···Si 2.58, F···O 2.66, H···Si 2.77, H···H 2.82", "gas's_Bader_charge": -0.03, "from_its_centre_to_the_untouched_film's_nearest_atom_Å": 2.55, "film's_largest_move_Å": "O 0.15", "film's_strain_energy_eV": 0.08, "film's_bonds_changed": "none", "gas's_atoms_from_its_centre_Å": "F -0.02 0.04 -0.02; H 0.30 -0.73 0.42", "film's_atoms_within_4_Å_of_that_centre": "O -0.35 2.42 -1.16; O 1.71 -1.93 1.20; O -0.78 -2.67 0.78; H -2.53 1.28 0.79; H -0.78 -0.14 2.96; O 2.22 1.84 -1.09; O 0.05 2.81 1.48; Si -0.95 3.05 0.20; O 3.25 -0.44 -0.27; Si 1.02 2.43 -1.99; O 1.85 -2.45 -1.34; Si 2.73 -1.94 -0.09; H 0.95 -0.22 3.30; Si 0.53 -2.97 1.67; C -2.61 2.33 0.50; O 0.89 -0.98 -3.31; C 0.02 0.25 3.60; H 0.11 1.31 3.41; Si 3.59 1.06 -0.75; O 0.86 1.61 -3.37"}}, "barrier_to_diffusion_eV": {"r²SCAN+rVV10": 0.37, "rev-vdW-DF2": 0.41, "PBE0-D3(BJ)": 0.39, "r²SCAN": 0.36}, "the_step_across_that_top_in_r²SCAN+rVV10": {"gas's_move_Å": 1.1, "film's_largest_move_Å": 0.1, "top_above_the_minima_on_its_two_sides,_at_the_relaxations'_settings_eV": [0.24, 0.05]}}, "cell 2": {"search": "The potential tried 72 windows and relaxed 114 hops among 84 sites, in 50,474 force calls. The path repeats after 17.2 Å. DFT was run at 9 of its 19 tops, and at 7 of rival paths.", "highest_top": {"energy_above_the_free_gas_eV": {"r²SCAN+rVV10": -0.27, "rev-vdW-DF2": -0.21, "PBE0-D3(BJ)": -0.2, "r²SCAN": -0.17}, "r²SCAN+rVV10": {"it_is": "a converged saddle", "zero-point_energy_above_the_free_gas's_eV": 0.04, "gas's_wavenumbers_per_cm": [70, 80, 130, 450, 3950], "gas's_bonds_Å": [0.936], "nearest_contacts_Å": "H···O 2.26, H···O 2.28, F···H 2.52, F···H 2.56, H···Si 2.60, F···H 2.73", "gas's_Bader_charge": -0.03, "from_its_centre_to_the_untouched_film's_nearest_atom_Å": 2.5, "film's_largest_move_Å": "H 0.15", "film's_strain_energy_eV": 0.05, "film's_bonds_changed": "none", "gas's_atoms_from_its_centre_Å": "F 0.04 -0.01 0.02; H -0.82 0.12 -0.32", "film's_atoms_within_4_Å_of_that_centre": "H 1.69 1.87 -0.29; H 0.75 -1.41 2.04; H 2.11 -0.49 -1.71; H 0.48 2.75 0.65; H 2.34 -1.02 1.40; O -2.93 -0.31 0.41; O -2.15 -0.56 -2.01; C 1.15 2.82 -0.21; H 0.52 2.93 -1.11; C 1.80 -1.70 2.06; O -1.93 -2.61 -0.51; Si -2.90 -1.35 -0.82; H 2.09 1.39 2.35; H -0.27 1.71 -3.15; H 2.30 1.01 -2.63; C 2.75 0.03 -2.42; H -2.19 1.08 2.90; H -2.45 2.41 1.76; O 1.52 -3.62 -0.03"}}, "barrier_to_diffusion_eV": {"r²SCAN+rVV10": 0.28, "rev-vdW-DF2": 0.31, "PBE0-D3(BJ)": 0.3, "r²SCAN": 0.28}, "the_step_across_that_top_in_r²SCAN+rVV10": {"gas's_move_Å": 2.3, "film's_largest_move_Å": 0.3, "smallest_ring_found_that_the_gas_passes_through": "our search found none, but can miss a large one", "top_above_the_minima_on_its_two_sides,_at_the_relaxations'_settings_eV": [0.14, 0.21]}}, "cell 3": {"search": "The potential tried 72 windows and relaxed 92 hops among 85 sites, in 48,283 force calls. The path repeats after 12.2 Å. DFT was run at 5 of its 10 tops, and at 1 of rival paths.", "highest_top": {"energy_above_the_free_gas_eV": {"r²SCAN+rVV10": -0.13, "rev-vdW-DF2": 0.0, "PBE0-D3(BJ)": -0.02, "r²SCAN": 0.01}, "r²SCAN+rVV10": {"it_is": "a converged saddle", "zero-point_energy_above_the_free_gas's_eV": 0.04, "gas's_wavenumbers_per_cm": [70, 130, 200, 360, 3980], "gas's_bonds_Å": [0.935], "nearest_contacts_Å": "F···H 2.10, H···O 2.22, H···O 2.36, F···O 2.66, H···O 2.78, H···Si 2.82", "gas's_Bader_charge": -0.01, "from_its_centre_to_the_untouched_film's_nearest_atom_Å": 1.83, "film's_largest_move_Å": "H 0.50", "film's_strain_energy_eV": 0.1, "film's_bonds_changed": "none", "gas's_atoms_from_its_centre_Å": "F -0.01 0.04 0.01; H 0.21 -0.82 -0.28", "film's_atoms_within_4_Å_of_that_centre": "H 0.65 0.00 2.01; O -1.19 0.72 -2.27; O 1.48 0.55 -2.34; O 1.29 -2.37 0.89; H -0.28 1.40 2.47; Si 0.19 1.53 -2.51; C 0.46 0.67 2.83; O -1.13 -2.75 -0.10; O 0.36 2.78 -1.48; Si 0.01 -3.38 0.87; H 1.38 1.21 3.05; O -3.29 -1.27 -0.56; O 3.05 -0.67 1.87; Si -2.72 -2.52 0.29; O 2.57 2.71 -0.02; Si 2.48 -2.16 1.99; O -2.79 -2.10 1.87"}}, "barrier_to_diffusion_eV": {"r²SCAN+rVV10": 0.39, "rev-vdW-DF2": 0.45, "PBE0-D3(BJ)": 0.42, "r²SCAN": 0.41}, "the_step_across_that_top_in_r²SCAN+rVV10": {"gas's_move_Å": 0.7, "film's_largest_move_Å": 0.3, "top_above_the_minima_on_its_two_sides,_at_the_relaxations'_settings_eV": [0.06, 0.06]}}, "cell 4": {"search": "The potential tried 74 windows and relaxed 50 hops among 86 sites, in 31,813 force calls. The path repeats after 16.9 Å. DFT was run at 10 of its 16 tops, and at 0 of rival paths.", "highest_top": {"energy_above_the_free_gas_eV": {"r²SCAN+rVV10": -0.25, "rev-vdW-DF2": -0.13, "PBE0-D3(BJ)": -0.13, "r²SCAN": -0.12}, "r²SCAN+rVV10": {"it_is": "a converged saddle", "zero-point_energy_above_the_free_gas's_eV": 0.04, "gas's_wavenumbers_per_cm": [40, 140, 150, 350, 3990], "gas's_bonds_Å": [0.934], "nearest_contacts_Å": "H···H 2.14, H···H 2.22, H···C 2.40, H···H 2.45, H···O 2.55, H···H 2.60", "gas's_Bader_charge": -0.02, "from_its_centre_to_the_untouched_film's_nearest_atom_Å": 2.62, "film's_largest_move_Å": "H 0.17", "film's_strain_energy_eV": 0.04, "film's_bonds_changed": "none", "gas's_atoms_from_its_centre_Å": "F 0.04 0.02 -0.01; H -0.73 -0.44 0.24", "film's_atoms_within_4_Å_of_that_centre": "H -0.48 -1.65 2.09; O 1.81 1.85 -0.84; O -2.00 -0.20 -1.96; H -0.92 -0.02 2.65; H -2.12 -1.01 1.77; H -2.36 1.33 1.25; C -1.30 -1.04 2.50; O -0.31 1.78 -2.51; Si 0.59 2.65 -1.51; Si -0.88 0.37 -3.00; O 0.35 -0.63 -3.18; O -0.37 3.23 -0.36; O 2.58 -0.64 2.01; C -2.41 2.39 1.51; O 3.76 0.20 -0.20; Si 3.36 1.76 -0.42; O 1.57 1.58 3.14; Si -2.81 -1.59 -2.12; Si -1.94 3.38 0.03; H -1.78 2.56 2.38; O -3.33 -2.01 -0.66"}}, "barrier_to_diffusion_eV": {"r²SCAN+rVV10": 0.32, "rev-vdW-DF2": 0.37, "PBE0-D3(BJ)": 0.34, "r²SCAN": 0.32}, "the_step_across_that_top_in_r²SCAN+rVV10": {"gas's_move_Å": 1.9, "film's_largest_move_Å": 0.6, "smallest_ring_found_that_the_gas_passes_through": "Si₁₀O₁₀", "top_above_the_minima_on_its_two_sides,_at_the_relaxations'_settings_eV": [0.15, 0.13]}}, "cell 5": {"search": "The potential tried 74 windows and relaxed 57 hops among 103 sites, in 39,108 force calls. The path repeats after 11.5 Å. DFT was run at 3 of its 12 tops, and at 12 of rival paths.", "highest_top": {"energy_above_the_free_gas_eV": {"r²SCAN+rVV10": -0.08, "rev-vdW-DF2": 0.02, "PBE0-D3(BJ)": -0.02, "r²SCAN": 0.03}, "r²SCAN+rVV10": {"it_is": "a converged saddle", "zero-point_energy_above_the_free_gas's_eV": 0.05, "gas's_wavenumbers_per_cm": [110, 140, 240, 470, 3930], "gas's_bonds_Å": [0.937], "nearest_contacts_Å": "H···O 2.21, F···H 2.22, F···H 2.24, H···O 2.52, H···Si 2.69, H···H 2.88", "gas's_Bader_charge": -0.01, "from_its_centre_to_the_untouched_film's_nearest_atom_Å": 1.54, "film's_largest_move_Å": "H 1.13", "film's_strain_energy_eV": 0.13, "film's_bonds_changed": "none", "gas's_atoms_from_its_centre_Å": "F -0.03 0.00 -0.03; H 0.61 -0.08 0.64", "film's_atoms_within_4_Å_of_that_centre": "H 0.59 2.10 -0.42; H 1.40 -1.03 -1.41; O -0.64 -1.61 2.22; O 1.16 0.19 2.77; C 0.68 3.03 0.14; H 0.87 2.79 1.19; C 2.37 -1.53 -1.47; Si -0.33 -0.34 3.15; H 2.79 -1.59 -0.47; O -1.40 0.83 2.82; O -3.48 0.26 1.26; H 2.20 -2.56 -1.82; H 1.54 3.58 -0.25; Si -1.33 -3.05 2.11"}}, "barrier_to_diffusion_eV": {"r²SCAN+rVV10": 0.43, "rev-vdW-DF2": 0.45, "PBE0-D3(BJ)": 0.41, "r²SCAN": 0.42}, "the_step_across_that_top_in_r²SCAN+rVV10": {"gas's_move_Å": 4.1, "film's_largest_move_Å": 0.3, "smallest_ring_found_that_the_gas_passes_through": "Si₁₃O₁₃", "top_above_the_minima_on_its_two_sides,_at_the_relaxations'_settings_eV": [0.19, 0.33]}}}, "notes_on_the_results": {"doubts": ["The search in cell 1 stopped at its limit, so a lower path is more likely to have been missed there.", "The search in cell 2 stopped at its limit, so a lower path is more likely to have been missed there.", "Across cell 3's highest top the gas's centre moves only 0.7 Å, so there it only turns or shifts, and a lower path may avoid that.", "The search in cell 3 stopped at its limit, so a lower path is more likely to have been missed there."]}, "run_times": ["r²SCAN+rVV10 relaxation and vibrations of the free gas, in VASP (2 atoms): 341 s on 16 vCPUs (Intel Xeon).", "single points in r²SCAN+rVV10, then rev-vdW-DF2, then r²SCAN, then PBE0-D3(BJ), in VASP, 16 runs (2 to 127 atoms): 238 to 1,964 s each on 16 vCPUs (AMD EPYC, Intel Xeon).", "r²SCAN+rVV10 relaxation of the film alone, in VASP, 7 runs (125 atoms): 247 to 545 s each on 16 vCPUs (AMD EPYC, Intel Xeon).", "the search for sites and paths with the learned potential PET-MAD-S 1.6, 5 runs (127 atoms): 7,156 to 10,782 s each on 16 vCPUs (AMD EPYC).", "r²SCAN+rVV10 relaxation of the gas at a site, in VASP, 20 runs (127 atoms): 211 to 783 s each on 16 vCPUs (AMD EPYC, Intel Xeon).", "r²SCAN+rVV10 search for the saddle at a top, in VASP, 63 runs (127 atoms): 330 to 2,887 s each on 16 vCPUs (AMD EPYC, Intel Xeon).", "r²SCAN+rVV10 relaxations from both sides of the highest top, in VASP, 5 runs (127 atoms): 710 to 2,039 s each on 16 vCPUs (AMD EPYC, Intel Xeon).", "single points in r²SCAN+rVV10, in VASP, 10 runs (125 atoms): 245 to 365 s each on 16 vCPUs (AMD EPYC, Intel Xeon).", "r²SCAN+rVV10 vibrations of the gas in the held film, in VASP, 10 runs (127 atoms): 578 to 1,029 s each on 16 vCPUs (AMD EPYC, Intel Xeon)."]}